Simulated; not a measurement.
{"formula": "SiC", "space_group": "R3m", "property": "effective masses", "method": {"name": "r²SCAN without spin–orbit coupling or phonons, as the bare bands' conductivity masses, averaged over each edge's carriers at 300 K", "program": "The DFT code and BoltzTraP2 26.3.1", "known_error": "In our tests against HSE06 with spin–orbit coupling, r²SCAN's mean masses were 8% off for the electrons of 12 semiconductors and 13% off for the holes of nine, which were mostly too light."}, "notes": ["A carrier's mass is the harmonic mean over directions.", "The distance to the next band is the least at one k-point, among the states within 0.1 eV of the edge.", "Coordinates of k are in the reciprocal axes of the conventional cell.", "The remaining notes are on the crystal's structure and ground state.", "The gap in r²SCAN is typically 20 to 30% too narrow, by our tests."], "caution": "The crystal's structure or ground state is in some doubt; see the notes after the results.", "values": {"electron_mass_mₑ": 0.52, "electron_masses_by_direction_mₑ": {"in the ab plane": 0.36, "along c": 5.6}, "electron_density_of_states_mass_mₑ": 1.3, "effective_density_of_conduction_states_at_300_K_per_cm3": 3.7e+19, "conduction_bottom_at": "zone-boundary point k = (0.5, 0, 0.5)", "distance_to_the_next_conduction_band_eV": 0.03, "hole_mass_mₑ": 1.5, "hole_masses_by_direction_mₑ": {"in the ab plane": 1.2, "along c": 2.9}, "hole_density_of_states_mass_mₑ": 2.3, "effective_density_of_valence_states_at_300_K_per_cm3": 8.7e+19, "valence_top_at": "Γ", "distance_to_the_next_valence_band_eV": 0.0}, "measured": ["Measured on SiC (α, wurtzite, P63mc): electron mass 0.6 m_e.", "Measured on SiC (4H, P63mc): electron mass 0.42 m_e (in the basal plane, 298 K).", "Measured on SiC (6H, P63mc): electron mass 2 m_e (along c, M-L direction).", "Measured on SiC (phase not stated): electron mass 0.6 m_e (mean value).", "Measured on SiC (6H, P63mc): electron mass 0.42 m_e (in the basal plane, 300 K, average perpendicular to c).", "Measured on SiC (alpha, wurtzite, P63mc): electron mass 0.6 m_e (300 K).", "Measured on SiC (6H, P63mc): electron mass 0.42 m_e (in the basal plane).", "Measured on SiC (4H, P63mc): electron mass 0.29 m_e (along c, axially averaged analysis, ODCR).", "Measured on SiC (6H, P63mc): hole mass 1 m_e.", "Measured on SiC (6H, P63mc): hole mass 0.66 m_e (in the basal plane).", "Measured on SiC (4H, P63mc): hole mass 1.75 m_e (along c, 298 K).", "Measured on SiC (phase not stated): hole mass 1 m_e (mean value).", "Measured on SiC (4H, P63mc): hole mass 0.66 m_e (in the basal plane, 298 K).", "Measured on SiC (4H, P63mc): hole mass 1.75 m_e (along c, uppermost valence band, optically detected cyclotron resonance).", "Measured on SiC (α, P63mc): hole mass 1 m_e (weighted average).", "Measured on SiC (4H, P63mc): hole mass 0.66 m_e (in the basal plane, uppermost valence band, optically detected cyclotron resonance).", "Measured on SiC (4H, P63mc): hole mass 1.75 m_e (along c)."], "structure": {"cell": {"a": 3.078, "c": 128.413}, "sites": [["Si", "3a", 0, 0, 0], ["Si", "3a", 0, 0, 0.0392], ["Si", "3a", 0, 0, 0.0785], ["Si", "3a", 0, 0, 0.1569], ["Si", "3a", 0, 0, 0.1961], ["Si", "3a", 0, 0, 0.2745], ["Si", "3a", 0, 0, 0.3137], ["Si", "3a", 0, 0, 0.3922], ["Si", "3a", 0, 0, 0.451], ["Si", "3a", 0, 0, 0.5098], ["Si", "3a", 0, 0, 0.5686], ["Si", "3a", 0, 0, 0.6275], ["Si", "3a", 0, 0, 0.6863], ["Si", "3a", 0, 0, 0.7647], ["Si", "3a", 0, 0, 0.804], ["Si", "3a", 0, 0, 0.8824], ["Si", "3a", 0, 0, 0.9216], ["C", "3a", 0, 0, 0.0147], ["C", "3a", 0, 0, 0.0539], ["C", "3a", 0, 0, 0.0932], ["C", "3a", 0, 0, 0.1716], ["C", "3a", 0, 0, 0.2108], ["C", "3a", 0, 0, 0.2892], ["C", "3a", 0, 0, 0.3285], ["C", "3a", 0, 0, 0.4069], ["C", "3a", 0, 0, 0.4658], ["C", "3a", 0, 0, 0.5246], ["C", "3a", 0, 0, 0.5834], ["C", "3a", 0, 0, 0.6422], ["C", "3a", 0, 0, 0.701], ["C", "3a", 0, 0, 0.7794], ["C", "3a", 0, 0, 0.8187], ["C", "3a", 0, 0, 0.8971], ["C", "3a", 0, 0, 0.9363]], "relaxed_in": "r²SCAN", "starting_structure": "a calculated one from the Materials Project"}, "ground_state": {"method": "r²SCAN", "program": "dft", "energy_above_hull_meV_per_atom": 0, "magnetic_order": "none"}, "notes_on_the_results": {"notes": ["Two bands meet at the valence top.", "The remaining notes are on the crystal's structure and ground state.", "One structure of this formula that might lie lower, SiC (a second form in space group R3m, with 98 atoms in its primitive cell), went uncalculated, so the energy above the hull may be too low."]}, "run_times": {"this_property": ["r²SCAN single point with band energies, 6 runs (34 atoms, 64 k-points): from 14 s (bands at 21 k-points) to 61 s (bands at 320 k-points) on 16 vCPUs (AMD EPYC), summing to 3.9 min.", "BoltzTraP2, band interpolation and Boltzmann transport (34 atoms, 22 bands, 276 irreducible k-points): 19 s on 4 vCPUs (Intel Xeon).", "Together these used 64 vCPU-minutes."]}}